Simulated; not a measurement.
{"formula": "Hf4Mn3Rh", "space_group": "P2/m", "property": "magnetic moments under pressure", "method": {"name": "r²SCAN, from cells of slightly less and more volume with the shape and atoms relaxed, at 0 K", "program": "dft", "known_error": "In our tests of r²SCAN on three strongly magnetic metals, the net moment's fall with pressure was within 12% of the measured one in two of them, but three times too small in YFe₂, and in 29 crystals whose d ln m/d ln V was 1 or more, another meta-GGA found no magnetic order in half, and typically differed by a factor of two in the rest."}, "notes": ["r²SCAN can give V, Cr or Mn moments that are too large, or that the real metal lacks, and may then make it far too soft. In one test, on ten metals in which a third or more of the atoms were of those elements and had at least 1 μB, three bulk moduli were 24 to 43% below the measured ones, and the rest within 18%.", "The values leave out spin–orbit coupling.", "The remaining notes are on the crystal's structure and ground state.", "r²SCAN can give a metal moments that are too large, or that the real one lacks, and can choose the wrong order.", "r²SCAN's large moments on Mn made several metals' volumes over 5% too large in our tests."], "caution": "The crystal's structure or ground state is in some doubt; see the notes after the results.", "structure": {"cell": {"a": 4.747, "b": 3.152, "c": 9.435, "beta": 95.6}, "sites": [["Hf", "1a", 0, 0, 0], ["Hf", "1c", 0, 0, 0.5], ["Hf", "2m", 0.4602, 0, 0.2554], ["Mn", "1e", 0.5, 0.5, 0], ["Mn", "2n", 0.066, 0.5, 0.7596], ["Rh", "1h", 0.5, 0.5, 0.5]], "relaxed_in": "r²SCAN", "starting_structure": "a calculated one from the Alexandria database"}, "values": {"log_moment_slope_with_log_volume": 1.48, "hydrostatic_bulk_modulus_GPa": 104}, "ground_state": {"method": "r²SCAN", "program": "dft", "energy_above_hull_meV_per_atom": 103, "magnetic_order": "antiferromagnetic", "kind_of_order_is_decided_in_this_method": false}, "notes_on_the_results": {"notes": ["With 2% less and more volume (steps of 0.02 in ln V), and the shape and atoms relaxed, in the same magnetic order, the pressure changes by +2.09 and −2.06 GPa, which is a bulk modulus of 104 GPa. Each 1% of volume changes a by 0.50%, b by 0.09% and c by 0.45%, and the angles too.", "The integral of the spin density's size, which is 1.49 μB per atom, changes by −3.11% when squeezed and by +2.80% when stretched, so d ln m/d ln V is 1.48.", "The remaining notes are on the crystal's structure and ground state.", "The crystal's relaxation began in space group Pmmm with 8 atoms in the primitive cell, and didn't keep that symmetry.", "The magnetic order is undecided, since the runs disagree on how the lowest states rank.", "Against the structure on which the magnetic orders were first compared, the lowest one's relaxation strains the crystal by up to 6.7% and shifts atoms by up to 0.31 Å."]}, "run_times": {"this_property": ["r²SCAN relaxation in a fixed cell, 9 runs (16 atoms, 312 k-points, spin-polarised): from 66 s (2 steps) to 4.6 min (4 steps) on 16 vCPUs, summing to 24 min."]}}